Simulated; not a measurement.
{"formula": "K3B6O10Br", "space_group": "R3m", "property": "relaxed structure and ground state", "method": {"name": "PBE", "program": "VASP 6.6.1", "in_general": "The crystal is relaxed with density functional theory in VASP, a plane-wave PAW code, using PBE, a GGA functional, with spin. DFT starts from a learned potential's guess (PET-MAD or PET-OMat) where that lies near the starting structure, and from the starting structure too where the guess goes far. A few collinear magnetic orders are tried wherever a moment survives, and the relaxation keeps the starting symmetry unless such an order lowers it. All this is at 0 K, for perfectly ordered crystals, without zero-point energy, spin–orbit coupling, a Hubbard U or long-range dispersion forces. VASP gives the energies, forces and stresses, and our own optimiser moves the atoms and the cell, with the stress corrected for the finite cutoff."}, "structure": {"cell": {"a": 10.201, "c": 9.063}, "sites": [["K", "9b", 0.154, 0.846, 0], ["B", "9b", 0.1491, 0.8509, 0.5536], ["B", "9b", 0.2458, 0.7542, 0.3371], ["O", "3a", 0, 0, 0.667], ["O", "9b", 0.2204, 0.7796, 0.4905], ["O", "18c", 0.1011, 0.4335, 0.2579], ["Br", "3a", 0, 0, 0.2105]], "relaxed_in": "PBE", "starting_structure": "a measured one from the Crystallography Open Database", "before_relaxation": {"space_group": "R3m", "cell": {"a": 10.125, "c": 8.869}, "sites": [["K", "9b", 0.1531, 0.8469, 0], ["B", "9b", 0.1499, 0.8501, 0.5553], ["B", "9b", 0.2463, 0.7537, 0.3378], ["O", "3a", 0, 0, 0.6652], ["O", "9b", 0.2218, 0.7782, 0.4939], ["O", "18c", 0.1006, 0.4331, 0.2584], ["Br", "3a", 0, 0, 0.2214]]}}, "values": {"volume_Å3_per_atom": 13.61, "density_g_per_cm3": 2.57, "formation_energy_eV_per_atom": -2.353, "band_gap_eV": 5.22, "least_direct_gap_eV": 5.22, "magnetic_order": "none"}, "measured": ["Measured at an unlisted temperature: a = 10.125 Å and c = 8.869 Å (Xia et al., Journal of Applied Crystallography, 2016; COD 2300613). The relaxed volume is 3.7% larger. In the measured cell, the relaxed fractional coordinates put every atom within 0.09 Å of its measured place."], "notes_on_the_results": {"notes": ["Relaxed K₃B₆O₁₀Br: space group R3m, 20 atoms in the primitive cell, 13.61 Å³ per atom, 2.57 g/cm³", "Neighbours: K has 6 O (2 at 2.82, 2 at 2.84 and 2 at 2.92 Å) and 2 Br at 3.32 and 3.36 Å. B1 has 3 O (2 at 1.37 and 1 at 1.38 Å). B2 has 4 O (1 at 1.46, 2 at 1.47 and 1 at 1.55 Å). O1 has 3 B at 1.55 Å. O2 and O3 have 2 B at 1.37 to 1.47 Å (125 to 132° apart) and 2 K at 2.82 to 2.92 Å. Br has 6 K (3 at 3.32 and 3 at 3.36 Å). The shortest K–B distance is 3.19 Å.", "Formation energy: −2.353 eV per atom, from bcc K (space group Im-3m), α-rhombohedral B (space group R-3m), O₂ molecules and solid Br₂ (space group Cmce).", "Magnetism: no moments survive from a start with parallel spins.", "Band gap (PBE): 5.22 eV, direct, at Γ."]}, "run_times": {"this_calculation": ["VASP, PBE single point, 2 runs (20 atoms): 34 s (3×3×3 k-mesh, spin-polarised, light settings) and 45 s (100 k-points) on 32 vCPUs (AMD EPYC).", "The learned potential PET-OMat, finite-difference Hessian to precondition DFT's relaxation (20 atoms): 11 s on 4 vCPUs (AMD EPYC).", "VASP, PBE relaxation (20 atoms, 3×3×3 k-mesh, 3 steps): 50 s on 32 vCPUs (AMD EPYC).", "VASP, PBE single point with band energies (20 atoms, 54 k-points, bands at 42 k-points): 49 s on 32 vCPUs (AMD EPYC).", "Together these used 96 vCPU-minutes."]}}